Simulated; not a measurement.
{"formula": "RbCu2VS4", "space_group": "Ama2", "property": "an insulator's quasiparticle gap, as photoemission measures it", "method": {"name": "G₀W₀, starting from the crystal as relaxed in r²SCAN", "program": "dft", "settings": {"start": "HSE06"}, "as_run": ["G₀W₀ from HSE06, by the DFT code, on the structure that r²SCAN relaxed in the DFT code, with the screening's full dependence on frequency and without spin–orbit coupling or phonons."], "by_quantity": ["band gap, least direct gap: G₀W₀ from HSE06"], "in_general": "One step of many-body perturbation theory corrects a starting functional's band edges for screened exchange and correlation. Excitons, phonons and spin–orbit coupling, which usually lower absorption edges, are left out. Started from r²SCAN it averaged 0.1 eV above 24 simple solids' measured gaps, and started from HSE06 0.3, scattering by 0.2. From r²SCAN, shallow filled d levels left gaps too narrow, by 1.4 eV in CuCl and 0.5 in ZnO, probably partly because our basis is incomplete. The DFT code calculates the quasiparticle levels. Our own scripts extrapolate them in plane waves and k-points, interpolate the corrections onto the crystal's denser bands, and for heavy atoms may estimate spin–orbit coupling from its effect in r²SCAN."}, "notes": ["G₀W₀ from HSE06, by the DFT code, on the structure that r²SCAN relaxed in the DFT code, with the screening's full dependence on frequency and without spin–orbit coupling or phonons."], "caution": "Some of these results are doubtful; see the notes after them.", "values": {"band_gap_by_G₀W₀_from_HSE06_in_eV": 2.21, "least_direct_gap_by_G₀W₀_from_HSE06_in_eV": 2.32, "excess_of_the_least_direct_gap_over_the_band_gap_by_G₀W₀_from_HSE06_in_eV": 0.1}, "structure": {"cell": {"a": 7.404, "b": 18.397, "c": 5.391}, "sites": [["Rb", "4b", 0.25, 0.1826, 0], ["Cu", "4a", 0, 0, 0.2629], ["Cu", "4b", 0.25, 0.396, 0.2464], ["V", "4b", 0.25, 0.3934, 0.7468], ["S", "4b", 0.25, 0.2991, 0.5096], ["S", "4b", 0.25, 0.4927, 0.5137], ["S", "8c", 0.0095, 0.3942, 0.9814]], "relaxed_in": "r²SCAN", "starting_structure": "a measured one from the Crystallography Open Database"}, "notes_on_the_results": {"notes": ["Band gap by G₀W₀: 2.21 eV, indirect, from the zone-boundary point k = (0, 0.5, 0.5) to Γ. The least direct gap is 2.32 eV, at the zone-boundary point k = (0, 0.5, 0.5). Here k is in the reciprocal axes of the conventional cell.", "In HSE06, G₀W₀'s two edge states lie 2.16 eV apart. With bare exact exchange in place of HSE06's exchange and correlation they would lie 11.1 eV apart, so screening takes back 8.9 eV. The quasiparticles' weights Z are 0.75 at the top and 0.72 at the bottom.", "Convergence: 15 k-points, with the screening and the empty bands cut off at 100 eV, give an unconverged 2.57 eV. Extrapolating the mesh, from 6 and 15 points, changes that by −0.02 eV. Extrapolating the basis, by runs with harder PAW files and cutoffs of up to 260 eV on a coarser mesh, from r²SCAN, and by a remainder that is fitted to higher cutoffs in small cells, changes it by −0.33 eV. An edge lies between the mesh's points, where the correction is interpolated. The numerical error is about ±0.07 eV, mostly from the basis."], "on_the_method": {"caveats": ["An edge lies between the mesh's points, where the correction is interpolated. The numerical error is about ±0.07 eV, mostly from the basis."], "uncertainty_of_the_calculation": {"band gap": "0.07 eV"}}}, "run_times": {"this_calculation": ["G₀W₀@HSE06 quasiparticle energies with their ground state (16 atoms, 6 k-points, 918 bands, 100 eV screening cutoff): 2.6 min on 4 vCPUs (Intel Xeon).", "G₀W₀@HSE06 quasiparticle energies with their ground state (16 atoms, 15 k-points, 918 bands, 100 eV screening cutoff): 1.9 min on 16 vCPUs (AMD EPYC).", "G₀W₀@r²SCAN quasiparticle energies with their ground state, 2 runs (16 atoms, 4 k-points): 27 s (918 bands, 100 eV screening cutoff) and 62 s (981 bands, 105 eV screening cutoff) on 4 vCPUs (Intel Xeon).", "G₀W₀@r²SCAN quasiparticle energies with their ground state (16 atoms, 4 k-points, 1,851 bands, 165 eV screening cutoff): 63 s on 16 vCPUs (Intel Xeon).", "G₀W₀@r²SCAN quasiparticle energies with their ground state (16 atoms, 4 k-points, 3,579 bands, 260 eV screening cutoff): 2.8 min on 60 vCPUs (AMD EPYC).", "r²SCAN single point with band energies, 2 runs (16 atoms, 36 k-points): 16 s (bands at 1 k-point) and 17 s (bands at 5 k-points) on 4 vCPUs (Intel Xeon).", "r²SCAN+SOC single point with band energies (16 atoms, 36 k-points, with a search for the band edges over many further k-points): 44 s on 16 vCPUs (Intel Xeon).", "Together these used 4.1 vCPU-hours."]}}